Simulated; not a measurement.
{"material": "amorphous Zr₀.₈Hf₀.₂O₂ on monolayer MoTe₂", "family": "amorphous insulators on monolayer channels", "design": {"channel": "MoTe2", "host": "Zr", "guest": "Hf", "share": 0.2, "nitrogen": 0}, "what": "one cell of amorphous Zr₀.₈Hf₀.₂O₂", "formula": "Hf7Zr28O70", "method": "Quenched from the melt with the learned potential PET-MAD, which also gave the vibrations, and relaxed with its cell in r²SCAN (our DFT code). The gap with vibrations is from one snapshot, so its difference from the gap at rest is noisy. A gap is at Γ. It passes over one filled level for every 20 anions, and up to as many empty ones that are spread over fewer than ten atoms. The optical permittivity is from r²SCAN in VASP.", "check_against_measurements": {"summary": "This method failed its check, against 20 barriers for holes by photoemission on MoS₂ and WS₂ of one or more layers. A change of insulator was 1.31 eV off (root mean square), where 0.5 was allowed and predicting no change gives 1.28. The values were 1.0 eV off, and the worst, one each of TiO₂ and ZnO, 2.5 eV. Three changes of channel on silica were 0.95 eV off, against 0.57. Six conduction edges by internal photoemission were from 0.4 eV too low to 1.4 eV too high. These figures are from before hydrogen was tethered to the anions in the melt. The channel's gap, which the barrier for electrons subtracts, is unchecked, as are the density, the permittivity and the bonds.", "properties": {}}, "caveats": ["By our own rule, a cell is partly crystallised if its cations' strongest Bragg peak is over half a perfect crystal's. Glassy ones have 0.15 to 0.4 of it, and some lie between.", "The hybrid's gaps of these glasses can miss those of real films by about 2 eV either way. Silica's is 9.9 eV against a measured 8.9 (Afanas'ev and Stesmans, 2000)."], "quench_ps": 14.7, "partly_crystallised": false, "density_g_cm3": 6.207, "optical_permittivity_zz": 4.669, "gap_ev": {"r2scan": 4.256, "hse06": 5.341, "dielectric_dependent_pbe0": 5.767, "dielectric_dependent_pbe0_with_vibrations": 5.426}, "cations": {"Hf": {"anions_around": 6.429, "median_bond_angstrom": 2.103}, "Zr": {"anions_around": 6.679, "median_bond_angstrom": 2.144}}, "largest_force_left_ev_angstrom": 0.092, "structure_from_learned_potential": {"lattice_angstrom": [[10.957, 0.0, 0.0], [0.0, 10.957, 0.0], [0.0, 0.0, 10.957]], "sites_fractional": [["Hf", 0.0629, 0.6159, 0.1489], ["O", 0.2421, 0.8609, 0.8039], ["O", 0.9143, 0.7043, 0.2191], ["Zr", 0.4911, 0.4691, 0.3006], ["O", 0.6759, 0.6139, 0.1244], ["O", 0.1907, 0.5408, 0.0139], ["O", 0.4021, 0.1278, 0.5639], ["O", 0.7847, 0.256, 0.1124], ["O", 0.7974, 0.8055, 0.4085], ["O", 0.2129, 0.3163, 0.0404], ["O", 0.0083, 0.2341, 0.0013], ["O", 0.949, 0.9762, 0.586], ["O", 0.4188, 0.5838, 0.173], ["O", 0.5778, 0.3889, 0.1453], ["Zr", 0.797, 0.2499, 0.6473], ["Hf", 0.417, 0.9321, 0.5606], ["Zr", 0.7457, 0.6558, 0.2965], ["O", 0.3951, 0.7461, 0.5627], ["Hf", 0.3892, 0.5715, 0.6169], ["Zr", 0.5893, 0.2036, 0.0832], ["O", 0.2561, 0.364, 0.6088], ["Zr", 0.8464, 0.2032, 0.9295], ["Zr", 0.2047, 0.4406, 0.4232], ["O", 0.8298, 0.0439, 0.0166], ["O", 0.4132, 0.2416, 0.0965], ["O", 0.4986, 0.4001, 0.6175], ["O", 0.8509, 0.5678, 0.4593], ["Zr", 0.3495, 0.2371, 0.7356], ["O", 0.0355, 0.7532, 0.477], ["O", 0.0546, 0.7606, 0.7276], ["O", 0.3717, 0.5213, 0.434], ["O", 0.3807, 0.0643, 0.2703], ["Zr", 0.6155, 0.0374, 0.7902], ["Zr", 0.1744, 0.1377, 0.9748], ["O", 0.9327, 0.2995, 0.7828], ["Zr", 0.0752, 0.4069, 0.9354], ["O", 0.3036, 0.4098, 0.2471], ["O", 0.4924, 0.5416, 0.9567], ["O", 0.231, 0.9606, 0.0249], ["Zr", 0.8485, 0.1007, 0.2035], ["Hf", 0.9077, 0.3974, 0.3818], ["O", 0.3399, 0.7371, 0.9699], ["Hf", 0.9578, 0.8958, 0.9858], ["Zr", 0.2937, 0.2241, 0.2444], ["Zr", 0.5419, 0.2396, 0.5227], ["Zr", 0.5125, 0.7071, 0.0698], ["O", 0.7848, 0.1138, 0.7777], ["Zr", 0.707, 0.7198, 0.8131], ["O", 0.3141, 0.0972, 0.8521], ["O", 0.8185, 0.6442, 0.6722], ["Zr", 0.7678, 0.9439, 0.5318], ["Zr", 0.1005, 0.9464, 0.7001], ["Zr", 0.0426, 0.1136, 0.4462], ["Zr", 0.7015, 0.528, 0.5682], ["O", 0.5722, 0.6035, 0.6965], ["O", 0.7269, 0.4057, 0.7072], ["O", 0.8291, 0.8048, 0.9102], ["O", 0.6766, 0.3125, 0.9336], ["O", 0.3084, 0.5807, 0.7722], ["O", 0.574, 0.9398, 0.4593], ["O", 0.8044, 0.4718, 0.251], ["O", 0.1989, 0.6054, 0.5418], ["O", 0.879, 0.017, 0.3726], ["O", 0.0649, 0.4912, 0.2978], ["O", 0.1697, 0.1129, 0.1702], ["O", 0.5666, 0.8048, 0.9127], ["O", 0.2287, 0.9143, 0.5659], ["O", 0.4298, 0.8827, 0.1206], ["Zr", 0.3826, 0.9114, 0.917], ["O", 0.5506, 0.2019, 0.7291], ["O", 0.6546, 0.0784, 0.2179], ["O", 0.9446, 0.2273, 0.3044], ["O", 0.9416, 0.2494, 0.5384], ["O", 0.476, 0.2885, 0.3617], ["O", 0.0435, 0.0157, 0.8711], ["O", 0.6949, 0.1197, 0.5505], ["O", 0.0668, 0.5091, 0.773], ["O", 0.464, 0.9452, 0.7343], ["O", 0.731, 0.3524, 0.4833], ["O", 0.0642, 0.7446, 0.0069], ["O", 0.4111, 0.3504, 0.8678], ["O", 0.7172, 0.5521, 0.8996], ["O", 0.9648, 0.9447, 0.1655], ["Zr", 0.7504, 0.4586, 0.0665], ["Zr", 0.9972, 0.6234, 0.6117], ["O", 0.0345, 0.4467, 0.5289], ["O", 0.6125, 0.7858, 0.2348], ["O", 0.61, 0.5734, 0.4048], ["O", 0.9469, 0.4921, 0.0447], ["Zr", 0.225, 0.7659, 0.4503], ["O", 0.1729, 0.2765, 0.8202], ["Zr", 0.5302, 0.9392, 0.2769], ["Zr", 0.1941, 0.6879, 0.8618], ["Zr", 0.3646, 0.4349, 0.046], ["Hf", 0.9692, 0.8467, 0.3297], ["O", 0.1258, 0.1339, 0.6238], ["O", 0.5539, 0.0643, 0.9578], ["O", 0.7023, 0.8852, 0.6918], ["O", 0.1537, 0.7546, 0.2569], ["Hf", 0.0816, 0.3164, 0.6626], ["O", 0.3606, 0.8595, 0.3578], ["O", 0.1208, 0.9638, 0.3604], ["Zr", 0.5735, 0.4381, 0.8195], ["Zr", 0.2489, 0.9371, 0.2081], ["O", 0.175, 0.2518, 0.3964]]}, "structure_after_r2scan": {"lattice_angstrom": [[10.832, 0.052, 0.072], [0.052, 11.153, 0.146], [0.072, 0.146, 10.905]], "sites_fractional": [["Hf", 0.0597, 0.6122, 0.148], ["O", 0.2843, 0.8853, 0.79], ["O", 0.9072, 0.7075, 0.2092], ["Zr", 0.5016, 0.4562, 0.3152], ["O", 0.6798, 0.6059, 0.1186], ["O", 0.197, 0.5517, 0.0169], ["O", 0.3776, 0.1053, 0.6131], ["O", 0.7758, 0.2432, 0.1024], ["O", 0.7795, 0.8056, 0.3982], ["O", 0.2237, 0.3235, 0.0273], ["O", 0.0067, 0.2477, 0.9883], ["O", 0.9353, 0.9725, 0.5836], ["O", 0.4263, 0.5722, 0.1841], ["O", 0.5736, 0.3875, 0.137], ["Zr", 0.7592, 0.2518, 0.6324], ["Hf", 0.3992, 0.9227, 0.6333], ["Zr", 0.7416, 0.6558, 0.2859], ["O", 0.3949, 0.76, 0.5536], ["Hf", 0.3919, 0.5885, 0.6232], ["Zr", 0.5795, 0.2114, 0.0557], ["O", 0.2505, 0.3405, 0.5931], ["Zr", 0.8485, 0.1985, 0.9114], ["Zr", 0.2113, 0.4378, 0.4281], ["O", 0.8186, 0.0335, 0.002], ["O", 0.4135, 0.2297, 0.1256], ["O", 0.4327, 0.4288, 0.7097], ["O", 0.8559, 0.5748, 0.434], ["Zr", 0.3658, 0.2552, 0.73], ["O", 0.0345, 0.7573, 0.48], ["O", 0.0741, 0.7676, 0.7381], ["O", 0.3891, 0.5002, 0.4586], ["O", 0.3921, 0.0734, 0.3572], ["Zr", 0.6883, 0.9607, 0.8552], ["Zr", 0.1693, 0.147, 0.9734], ["O", 0.9106, 0.287, 0.7592], ["Zr", 0.0898, 0.418, 0.9322], ["O", 0.3135, 0.3972, 0.2619], ["O", 0.4767, 0.546, 0.9533], ["O", 0.179, 0.9486, 0.008], ["Zr", 0.8293, 0.0928, 0.2009], ["Hf", 0.9113, 0.3941, 0.3806], ["O", 0.3543, 0.7748, 0.9989], ["Hf", 0.9732, 0.904, 0.9827], ["Zr", 0.3056, 0.2086, 0.2744], ["Zr", 0.5224, 0.1484, 0.4924], ["Zr", 0.5157, 0.6909, 0.0675], ["O", 0.7572, 0.1095, 0.7702], ["Zr", 0.727, 0.7005, 0.8023], ["O", 0.326, 0.1141, 0.8766], ["O", 0.8431, 0.636, 0.6674], ["Zr", 0.7537, 0.9389, 0.5237], ["Zr", 0.0818, 0.9574, 0.6884], ["Zr", 0.024, 0.1149, 0.4363], ["Zr", 0.7192, 0.5383, 0.5555], ["O", 0.5826, 0.6165, 0.6892], ["O", 0.7127, 0.4162, 0.6949], ["O", 0.8368, 0.831, 0.8843], ["O", 0.6962, 0.3171, 0.9201], ["O", 0.2885, 0.6211, 0.7675], ["O", 0.5506, 0.9517, 0.4827], ["O", 0.8034, 0.4639, 0.2457], ["O", 0.2078, 0.6091, 0.5296], ["O", 0.8762, 0.0055, 0.3665], ["O", 0.072, 0.4924, 0.2923], ["O", 0.191, 0.1127, 0.1656], ["O", 0.6021, 0.7922, 0.925], ["O", 0.2211, 0.9161, 0.5653], ["O", 0.4031, 0.9681, 0.1272], ["Zr", 0.4008, 0.9532, 0.9317], ["O", 0.5562, 0.2391, 0.6495], ["O", 0.6437, 0.0677, 0.2237], ["O", 0.9275, 0.2196, 0.2965], ["O", 0.9294, 0.248, 0.5287], ["O", 0.4857, 0.2836, 0.376], ["O", 0.0294, 0.0353, 0.8563], ["O", 0.7097, 0.1183, 0.5102], ["O", 0.0635, 0.4912, 0.7614], ["O", 0.5103, 0.9535, 0.7735], ["O", 0.7434, 0.3731, 0.4743], ["O", 0.0558, 0.741, 0.9982], ["O", 0.4627, 0.3128, 0.9118], ["O", 0.725, 0.5487, 0.9011], ["O", 0.9654, 0.9484, 0.1601], ["Zr", 0.7599, 0.4479, 0.0687], ["Zr", 0.0284, 0.6241, 0.627], ["O", 0.0356, 0.4463, 0.5268], ["O", 0.5909, 0.7859, 0.2197], ["O", 0.6097, 0.5788, 0.4038], ["O", 0.9523, 0.4924, 0.041], ["Zr", 0.2256, 0.7823, 0.4459], ["O", 0.1744, 0.2767, 0.8115], ["Zr", 0.5095, 0.9358, 0.2819], ["Zr", 0.2144, 0.7275, 0.8831], ["Zr", 0.376, 0.4232, 0.0635], ["Hf", 0.9634, 0.839, 0.3275], ["O", 0.1092, 0.1276, 0.6132], ["O", 0.5679, 0.0548, 0.9667], ["O", 0.711, 0.863, 0.686], ["O", 0.1361, 0.7561, 0.2476], ["Hf", 0.0697, 0.3056, 0.6544], ["O", 0.3457, 0.8396, 0.3146], ["O", 0.1175, 0.958, 0.3558], ["Zr", 0.5771, 0.4429, 0.8265], ["Zr", 0.222, 0.9278, 0.1912], ["O", 0.156, 0.2523, 0.3896]]}, "run_times": ["r²SCAN and HSE06 on the channel in our DFT code, 2 runs (3 to 12 atoms): 17 to 235 s each on 16 vCPUs (AMD EPYC, Intel Xeon).", "melt, quench and vibrations of the glass with PET-MAD, 6 runs (105 atoms): 776 to 2,480 s each on 4 vCPUs (AMD EPYC, Intel Xeon).", "r²SCAN relaxation of the glass in our DFT code, 6 runs (105 atoms): 126 to 591 s each on 16 vCPUs (AMD EPYC, Intel Xeon).", "levels of the glass in our DFT code, once with HSE06 and twice with dielectric-dependent PBE0, 6 runs (105 atoms): 230 to 538 s each on 16 vCPUs (AMD EPYC, Intel Xeon).", "melt and quench of the film with PET-MAD, 16 runs (147 atoms): 1,835 to 2,828 s each on 4 vCPUs (AMD EPYC).", "relaxation of the sheet on the film with PET-MAD and D3, 16 runs (183 atoms): 427 to 853 s each on 4 vCPUs (AMD EPYC).", "r²SCAN+rVV10 relaxation of the stack in our DFT code, 16 runs (183 atoms): 110 to 487 s each on 16 vCPUs (AMD EPYC, Intel Xeon)."]}